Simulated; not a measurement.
{"formula": "CaMoO3", "space_group": "P2_1/c", "property": "magnetic ground state among collinear orders", "method": {"name": "r²SCAN+U (U = 2.7 eV on Mo)", "program": "dft", "known_error": "On oxides and halides with a U in our tests, it told rightly whether a magnet has a net moment or is an antiferromagnet in 158 of 184, missed measured ordered moments by 0.3 μB on average, and gave an order to 10 of 11 that really have none. Its competing phases and elements may have used one too. Put on one zero, their energies agreed within 0.13 meV per atom in nine of ten, but about one magnetic run in fifty ended in another state."}, "notes": ["The moments are spins alone, and a site's is that within a sphere whose radius is about 0.4 of its atom's shortest bond. That holds only a third to three quarters of a 4d or 5d ion's spin.", "A label such as Mo1 counts that element's sites, in the structure's order.", "The gap in r²SCAN+U may be too narrow, but a U on Mo or W can also open a gap in a crystal that is really a metal."], "caution": "Some of these results are doubtful; see the notes after them.", "values": {"magnetic_order": "antiferromagnetic", "kind_of_order_is_decided_in_this_method": true, "net_moment_μB_per_formula_unit": 0.0, "site_moments_μB": {"Mo1": [1.05, -1.05], "Mo2": [1.05, -1.05]}, "list_of_orders": [{"order": "the ground state's order (spins opposed in none of the Mo1–Mo2 pairs at 3.88 Å, all of the Mo1–Mo1 pairs at 3.94 Å, all of the Mo2–Mo2 pairs at 3.94 Å and none of the Mo1–Mo1 pairs at 5.46 Å)", "energy_meV_per_magnetic_atom": -29}, {"order": "spins opposed in none of the Mo1–Mo2 pairs at 3.88 Å, half of the Mo1–Mo1 pairs at 3.94 Å, half of the Mo2–Mo2 pairs at 3.94 Å and all of the Mo1–Mo1 pairs at 5.46 Å", "energy_meV_per_magnetic_atom": -15.0}, {"order": "spins opposed in none of the Mo1–Mo2 pairs at 3.88 Å, half of the Mo1–Mo1 pairs at 3.94 Å, half of the Mo2–Mo2 pairs at 3.94 Å and none of the Mo1–Mo1 pairs at 5.46 Å", "energy_meV_per_magnetic_atom": -13.2}, {"order": "parallel spins", "energy_meV_per_magnetic_atom": 0}, {"order": "spins opposed in all of the Mo1–Mo2 pairs at 3.88 Å, all of the Mo1–Mo1 pairs at 3.94 Å, all of the Mo2–Mo2 pairs at 3.94 Å and none of the Mo1–Mo1 pairs at 5.46 Å", "energy_meV_per_magnetic_atom": 15.0}]}, "structure": {"cell": {"a": 7.711, "b": 5.466, "c": 5.692, "beta": 89.97}, "sites": [["Ca", "4e", 0.2502, 0.0164, 0.4458], ["Mo", "2a", 0, 0, 0], ["Mo", "2b", 0.5, 0, 0], ["O", "4e", 0.0486, 0.2037, 0.6957], ["O", "4e", 0.2503, 0.5951, 0.5308], ["O", "4e", 0.4482, 0.1933, 0.709]], "relaxed_in": "r²SCAN+U (U = 2.7 eV on Mo)", "starting_structure": "a calculated one from the Alexandria database"}, "measured": ["Measurements find no magnetic order (quoted by Bakradze and Kuzmin, Materials, 2022)."], "ground_state": {"method": "r²SCAN+U", "program": "dft", "energy_above_hull_meV_per_atom": 0}, "notes_on_the_results": {"notes": ["By their coarse meshes of k-points, the list's energies can be several meV off.", "The crystal's structure is within 0.1 Å of space group Pnma.", "Spins are parallel out to 3.86 Å, and opposed in all of the Mo1–Mo1 pairs at 3.95 Å and in all of the Mo2–Mo2 pairs at 3.95 Å. The spins form alternating (001) layers, 2.8 Å apart. The pairs that O bridges at over 140° are Mo–O–Mo at 3.86 Å (148°), all parallel; and Mo–O–Mo at 3.95 Å (149°), all opposed.", "This is the lowest state found from 20 collinear starts. The list's distances and energies, per Mo, are from rougher runs with fewer k-points, on the structure relaxed from parallel spins. With the two compared states relaxed and with the full k-points, this state lies 39 meV per Mo below parallel spins. The list leaves out further states, from −9.4 up.", "The electrons with a U may settle in several states, and this is the lowest that a search found in this cell."]}}